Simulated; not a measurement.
{"formula": "Ca2Fe2Ni15", "space_group": "R-3m", "property": "magnetic ground state among collinear orders", "method": {"name": "r²SCAN", "program": "dft", "known_error": "On metals of V to Ni other than oxides and halides in our tests, it told rightly whether a magnet has a net moment or is an antiferromagnet in 82 of 96, made strong magnets' net moments 14% too large on average, and gave moments to 13 of 22 that have no magnetic order. Its competing phases and elements may have used any of our builds. Put on one zero, their energies agreed within 0.13 meV per atom in nine of ten, but about one magnetic run in fifty ended in another state."}, "notes": ["The moments are spins alone, and a site's is that within a sphere whose radius is about 0.4 of its atom's shortest bond.", "A label such as Ni1 counts that element's sites, in the structure's order.", "Moments that are too large can reverse the polarisation's sign, as they do in iron.", "r²SCAN puts the magnetic metals Cr, Fe and Co too low in energy beside many of their compounds, so one that has been made can seem unstable, most of all where that element is among its competing phases.", "In our tests r²SCAN made most magnetic metals' net moments too large, a few by over half. A weak moment can be several times too large, and even a large one may not be real."], "caution": "Some of these results are doubtful; see the notes after them.", "structure": {"cell": {"a": 8.271, "c": 12.027}, "sites": [["Ca", "6c", 0, 0, 0.3456], ["Fe", "6c", 0, 0, 0.0954], ["Ni", "9d", 0.5, 0, 0.5], ["Ni", "18f", 0.2932, 0, 0], ["Ni", "18h", 0.1638, 0.8362, 0.1775]], "relaxed_in": "r²SCAN", "starting_structure": "a calculated one from the Alexandria database"}, "values": {"magnetic_order": "ferromagnetic", "kind_of_order_is_decided_in_this_method": true, "net_moment_μB_per_formula_unit": 14.73, "magnetisation_T": 0.72, "site_moments_μB": {"Ca": -0.06, "Fe": 3.05, "Ni1": 0.66, "Ni2": 0.69, "Ni3": 0.65}, "spin_polarisation_at_fermi_level_percent": -67, "list_of_orders": [{"order": "parallel spins", "energy_meV_per_magnetic_atom": 0}, {"order": "spins opposed in none of the Fe–Fe pairs at 2.30 Å, 1/3 at 5.07 Å and 1/3 at 7.45 Å", "energy_meV_per_magnetic_atom": 19.9}, {"order": "spins opposed in none of the Fe–Fe pairs at 2.30 Å, 1/3 at 5.07 Å and 2/3 at 7.45 Å", "energy_meV_per_magnetic_atom": 20}, {"order": "spins opposed in none of the Fe–Fe pairs at 2.30 Å, 2/3 at 5.07 Å and 2/3 at 7.45 Å", "energy_meV_per_magnetic_atom": 38}, {"order": "spins opposed in all of the Fe–Fe pairs at 2.30 Å, 1/3 at 5.07 Å and 1/3 at 7.45 Å", "energy_meV_per_magnetic_atom": 70}]}, "ground_state": {"method": "r²SCAN", "program": "dft", "energy_above_hull_meV_per_atom": 38}, "notes_on_the_results": {"notes": ["By their coarse meshes of k-points, the list's energies can be several meV off.", "The polarisation is averaged over about 0.1 eV, and is negative since it favours the minority spin.", "This is the lowest state found from 11 collinear starts. The list's distances and energies, per Fe or Ni atom, are from rougher runs with fewer k-points, on the structure relaxed from parallel spins. With the two compared states relaxed and with the full k-points, the best other state (spins opposed in none of the pairs at 2.30 Å, 1/3 at 5.07 Å and 2/3 at 7.45 Å) lies 20 meV per Fe or Ni atom higher. The list leaves out further states, from +53 up."]}}